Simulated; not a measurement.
{"formula": "Sr2YbMoO6", "space_group": "P2_1/c", "property": "a calculation that gave no result", "of": {"calculation": "a core-hole calculation", "settings": {"element": "Mo", "functional": "hse06"}}, "method": {"name": "a core-hole calculation in HSE06, for the crystal as relaxed in r²SCAN+U (U = 2.7 eV on Mo)", "program": "dft"}, "notes": ["The remaining notes are on the crystal's structure and ground state.", "r²SCAN binds trivalent Yb too weakly, by about 0.6 eV for each Yb atom beyond its usual error, and divalent YbCl₂ by 0.4, in our tests against measurement. It also puts Yb's filled 4f levels too high, which narrows the gap of a compound of divalent Yb or closes it.", "Beside the open 4f shell of trivalent Ce, Eu or Yb, the gap in r²SCAN+U usually opens at the 4f levels, and was 4 to 8 times too narrow in our tests on five oxides.", "r²SCAN+U can choose the wrong magnetic order, or give one to a crystal that really has none."], "caution": "The crystal's structure or ground state is in some doubt; see the notes after the results.", "structure": {"cell": {"a": 5.761, "b": 5.788, "c": 9.974, "beta": 124.74}, "sites": [["Sr", "4e", 0.2569, 0.0343, 0.752], ["Yb", "2a", 0, 0, 0], ["Mo", "2d", 0.5, 0, 0.5], ["O", "4e", 0.1894, 0.0174, 0.2632], ["O", "4e", 0.2681, 0.694, 0.0354], ["O", "4e", 0.3421, 0.2229, 0.0401]], "relaxed_in": "r²SCAN+U (U = 2.7 eV on Mo)", "starting_structure": "a calculated one from the Open Quantum Materials Database"}, "ground_state": {"method": "r²SCAN+U", "program": "dft", "energy_above_hull_meV_per_atom": 0, "magnetic_order": "ferrimagnetic"}, "notes_on_the_results": {"notes": ["The electrons did not reach self-consistency.", "The remaining notes are on the crystal's structure and ground state.", "A further run with spin–orbit coupling ended with markedly other moments than the ground state's, which may or may not be the coupling's doing."]}, "run_times": {"this_calculation": ["HSE06 single point (20 atoms, 36 k-points, spin-polarised): 37 min on 16 vCPUs (AMD EPYC).", "PBEsol+U DFPT permittivity and Born charges with their ground state, with its SCF unconverged (20 atoms, 108 k-points, spin-polarised): 2.0 min on 16 vCPUs (AMD EPYC).", "PBEsol+U DFPT permittivity and Born charges with their ground state (20 atoms, 108 k-points, 144-point k-mesh for the field's response in a reduced basis, spin-polarised): 12 min on 16 vCPUs (AMD EPYC).", "pydefect, image-charge correction: 2 s on 4 vCPUs (AMD EPYC).", "HSE06 ΔSCF core-level binding energy from a ground state and a core-hole run, with its SCF unconverged (80 atoms, 9 k-points, spin-polarised): 13 min on 32 vCPUs (Intel Xeon).", "Together these used 20 vCPU-hours."]}}